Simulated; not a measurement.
{"formula": "Y7FeCl12", "space_group": "R-3", "property": "band gap and magnetic moments under pressure", "method": {"name": "r²SCAN+rVV10, from cells of slightly less and more volume with the shape and atoms relaxed, at 0 K", "program": "dft", "known_error": "In our tests of r²SCAN on nine mostly stiff crystals without moments, the gap's dE/d ln V was on average 1.0 eV from the measured one and its dE/dP 7 meV per GPa, though a soft crystal's error per GPa can be many times that, and those tests say nothing of a magnet's slopes."}, "notes": ["The remaining notes are on the crystal's structure and ground state.", "Without a U, the gap in r²SCAN+rVV10 of a compound with moments on an open d shell can be several times too narrow.", "r²SCAN+rVV10 can choose the wrong magnetic order, or give one to a crystal that really has none.", "r²SCAN puts the magnetic metals Cr, Fe and Co too low in energy beside many of their compounds, so this crystal's energy above the hull may be too high."], "caution": "Some of these results are doubtful; see the notes after them.", "structure": {"cell": {"a": 13.879, "c": 9.65}, "sites": [["Y", "3a", 0, 0, 0], ["Y", "18f", 0.0422, 0.1675, 0.3494], ["Fe", "3b", 0, 0, 0.5], ["Cl", "18f", 0.0204, 0.5844, 0.1597], ["Cl", "18f", 0.0464, 0.176, 0.8437]], "relaxed_in": "r²SCAN+rVV10", "starting_structure": "a guess, made by putting other elements into another crystal's structure, and relaxing or resizing it with learned potentials"}, "values": {"gap_slope_with_pressure_meV_per_GPa": 31.0, "gap_slope_with_log_volume_eV": -0.57, "least_direct_gap_slope_with_log_volume_eV": null, "log_moment_slope_with_log_volume": null, "hydrostatic_bulk_modulus_GPa": 18.5}, "ground_state": {"method": "r²SCAN+rVV10", "program": "dft", "energy_above_hull_meV_per_atom": 40, "band_gap_eV": 0.21, "magnetic_order": "antiferromagnetic"}, "notes_on_the_results": {"notes": ["With 1% less and more volume (steps of 0.01 in ln V), and the shape and atoms relaxed, in the same magnetic order, the pressure changes by +0.21 and −0.16 GPa, which is a bulk modulus of 18.5 GPa. Each 1% of volume changes a by 0.16% and c by 0.69%.", "The r²SCAN+rVV10 gap changes by +6 meV when squeezed and by −5 meV when stretched, so dE/d ln V is −0.57 eV and dE/dP is 31.0 meV per GPa.", "The least direct gap changes by +3 meV when squeezed and by +2 meV when stretched. Those make no single slope. The squeezed side alone gives a dE/d ln V of −0.35 eV and the stretched side 0.15, and neither counts as a result.", "The integral of the spin density's size, which is 0.10 μB per atom, changes by +0.52% when squeezed and by −0.93% when stretched. Those make no single slope, as where the spin state changes. The squeezed side alone gives a d ln m/d ln V of −0.52 and the stretched side −0.93, and neither counts as a result.", "Its elastic constants give a hydrostatic bulk modulus of 19.8 GPa instead, so the modulus and any slopes are rough.", "A slope of under 1 eV in the volume is within the method's error, so even its sign is unsure.", "The remaining notes are on the crystal's structure and ground state.", "In its magnetic order, a distortion strains the crystal by up to 0.8% and shifts atoms by up to 0.03 Å, which is averaged out in the structure that is given."]}, "run_times": {"this_property": ["r²SCAN+rVV10 relaxation in a fixed cell, 11 runs (40 atoms, 48 k-points, spin-polarised): from 5.1 min (4 steps) to 13 min (6 steps) on 16 vCPUs (Intel Xeon), summing to 91 min.", "r²SCAN+rVV10 single point with band energies, 3 runs (40 atoms, 48 k-points, spin-polarised): from 2.7 min (bands at 88 k-points) to 4.5 min (bands at 92 k-points) on 16 vCPUs (Intel Xeon), summing to 11 min.", "Together these used 27 vCPU-hours."]}}